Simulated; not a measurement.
{"formula": "TmOI", "space_group": "P4/nmm", "property": "point defect", "of": {"defect": "Mg on Tm's site"}, "method": {"name": "HSE06 supercell at one k-point, with the atoms held where r²SCAN+rVV10 left them after a search in PBEsol, and corrected for its size", "program": "VASP 6.6.1, with our DFT code for the band gap and the permittivities, and pydefect 0.10.1 for the correction", "known_error": "Only two deep acceptors' levels were checked, which were 0.06 and 0.13 eV deeper than measured; it binds localised holes less deeply than our study in r²SCAN, by up to 2 eV in the widest gaps."}, "notes": ["Charges from +1 to −1 were calculated, in a supercell of 48 atoms whose images lie 10.9 Å apart. There, at one mean-value k-point, away from Γ, VASP relaxed eight defect structures with PBEsol, and then, with r²SCAN+rVV10, the best at each charge that the defect held. A relaxation stops, often at its first step in the second functional, once it is predicted to gain under 4 meV more in the first or 8 meV in the second, and that gain is counted. One that runs out of steps may have up to 50 meV left. The size correction (after Kumagai and Oba) uses a static permittivity of 5.8 to 15.6 by axis.", "Only the nearest neighbours are listed, so longer bonds may be left out.", "The remaining notes are on the crystal's structure and ground state.", "Tm is calculated as trivalent, with its 4f electrons held in the core, so their moment and levels are left out. Its PAW file is pslibrary's, regenerated with an added f projector that was set by agreement with VASP.", "Tm's empty 4f level may really lie below the conduction band, and narrow the gap.", "The gap in r²SCAN+rVV10 is usually too narrow, unless a real 4f level lies inside it.", "With spin–orbit coupling a gap in r²SCAN+rVV10 is usually too narrow, so it needn't be nearer the real one than the gap without.", "The ground state's values with spin–orbit coupling are our DFT code's without it, plus the changes that VASP finds in r²SCAN, since our DFT code can't add it with our PAW files that hold 4f electrons in the core."], "caution": "Some of these results are doubtful; see the notes after them.", "values": {"host_band_gap_eV": 4.27, "stable_charges": [0, -1], "further_charges_may_be_stable": true, "transition_levels": [{"charges": "0/-1", "above_valence_band_eV": null, "below_conduction_band_eV": null}]}, "structure": {"origin_choice": 2, "cell": {"a": 3.85, "c": 9.156}, "sites": [["Tm", "2c", 0.25, 0.25, 0.1155], ["O", "2a", 0.75, 0.25, 0], ["I", "2c", 0.25, 0.25, 0.6786]], "relaxed_in": "r²SCAN+rVV10", "starting_structure": "a measured one from the Crystallography Open Database"}, "ground_state": {"method": "r²SCAN+rVV10", "program": "our DFT code", "energy_above_hull_meV_per_atom": 0, "magnetic_order_without_4f_moments": "none"}, "notes_on_the_results": {"notes": ["VASP then ran HSE06 on two of the defect's structures and on the perfect cell, with the atoms held. Those are the states that were stable in r²SCAN or might become so, and the hybrid hasn't tested any other charge. The valence-band top is the perfect cell's highest level, moved by r²SCAN's step from its k-point to the true top, and the gap of 4.3 eV is HSE06's by our DFT code. These values leave out spin–orbit coupling, which narrows the ground state's gap by 0.22 eV. The 4f electrons of Tm are held in the core, so any band edge, level or trapping that they would bring is left out.", "As the Fermi level rises through the gap, the defect's charge goes from 0 to −1. (0/−1) isn't settled: at a charge of 0, the study in r²SCAN, with self-interaction taken out, traps its hole, and the hybrid binds it less than that study does, and by under 0.6 eV if at all, on a structure from that study. It isn't known whether the defect can turn positive.", "Counting from the valence-band top, the study from r²SCAN+rVV10's energies, in the same gap, has (0/−1) at 0.70 eV. That study's energy at a charge of 0 isn't plain r²SCAN's, whose self-interaction tends to spread a carrier. The trapped hole's energy is taken from its orbital, as calculated in the same structure without that carrier.", "At a charge of −1, it has 4 O at 2.05 Å, where Tm had 4 O at 2.20 Å, and lies 0.4 Å off the site.", "With self-interaction taken out, the study in r²SCAN traps a hole 0.70 eV from the valence-band top, at a charge of 0. Methods can differ by half an eV or more on such a carrier, even on one structure.", "These further numbers aren't settled. A state at a charge of 0 isn't counted, since a carrier is bound less than in r²SCAN with its self-interaction taken out. If it is counted, then by HSE06's own states, at 0 and −1, (0/−1) lies 0.32 eV above the valence-band top. The energy of so spread a hole depends on the cell. At its one k-point, the perfect crystal's highest filled level lies 0.02 eV below the valence-band top, and the hole gains up to 0.12 eV by exchange with itself.", "No starting structure put a second hole into the first one's distortion, so a state with two may lie lower than any here, which would deepen its level or add one.", "HSE06 often makes so wide a gap too narrow, by a few tenths of an eV or, in the widest, by over 2 eV, so levels may lie further from one edge or both than is given, and one just inside the true gap may be missed.", "The remaining notes are on the crystal's structure and ground state.", "Learned potentials relaxed some other structures of this formula and put them higher, and DFT didn't calculate them, so one may still be lower.", "The ground state's band edges weren't searched for again with spin–orbit coupling, so its gap with that may be too wide."]}, "run_times": {"this_property": ["Our DFT code, r²SCAN single point, 2 runs (6 atoms): 8 s (294 k-points) and 10 s (72 k-points) on 4 vCPUs (Intel Xeon).", "Our DFT code, r²SCAN single point with band energies, 3 runs (6 atoms): from 6 s (72 k-points, bands at 13 k-points) to 8 s (72 k-points, bands at 65 k-points) on 4 vCPUs (Intel Xeon), summing to 20 s.", "Our DFT code, HSE06 single point with band energies (6 atoms, 36 k-points, bands at 1 k-point): 10 s on 16 vCPUs (AMD EPYC).", "Our DFT code, r²SCAN DFPT Γ-point phonons, permittivity and Born charges with their ground state (6 atoms, 72 k-points, 480-point k-mesh for the field's response in a reduced basis, 1,536-point k-mesh for the sum of the electric susceptibility): 11 min on 4 vCPUs (Intel Xeon).", "pydefect, finite-size charge corrections, 16 runs: 1 to 2 s each on 4 vCPUs, summing to 30 s.", "Its runs, timed or not, include those on the perfect crystal, and the semilocal search for the defect's structures."]}}